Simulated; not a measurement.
{"formula": "BaYNi10", "space_group": "Pmmm", "property": "electric field gradients and quadrupole couplings", "method": {"name": "r²SCAN", "program": "our DFT code", "known_error": "In our tests on 74 crystals, none a known magnet or with a U, 83 quadrupole couplings lay typically 10% from the measured ones, but small ones can be far off, and in four salts with nearly degenerate d orbitals Fe's Mössbauer splittings were mostly 1.6 to 3 times too large."}, "notes": ["The gradients are for atoms at rest. Vzz is the tensor's principal value of largest size. A coupling is the size of eQVzz/h, for the isotope's tabulated quadrupole moment Q (Stone, IAEA, INDC(NDS)-0833, 2021). A site's number counts its element's sites in the structure's order.", "The gradients are those of the magnetic state, whose order, uneven filling of the orbitals or slight distortion can give a site a gradient or an asymmetry that the structure's symmetry forbids. Where it makes a site's atoms differ, the largest is given. An NQR line leaves out the hyperfine field of that order, which would split it.", "The remaining notes are on the crystal's structure and ground state.", "r²SCAN can give a metal moments that are too large, or that the real one lacks, and can choose the wrong order."], "caution": "Some of these results are doubtful; see the notes after them.", "structure": {"cell": {"a": 3.901, "b": 4.978, "c": 8.68}, "sites": [["Ba", "1a", 0, 0, 0], ["Y", "1g", 0, 0.5, 0.5], ["Ni", "1d", 0.5, 0, 0.5], ["Ni", "1f", 0.5, 0.5, 0], ["Ni", "2q", 0, 0, 0.3423], ["Ni", "2r", 0, 0.5, 0.1793], ["Ni", "4v", 0.5, 0.2582, 0.2642]], "relaxed_in": "r²SCAN", "starting_structure": "a guess, made by putting other elements into a structure that a learned potential had relaxed, and scaling its cell"}, "values": {"sites": {"Ba": {"Vzz_1e21_V_per_m2": 6.13, "asymmetry": 0.41, "Vzz_axis": "along a", "isotope": "137Ba", "quadrupole_coupling_size_MHz": 35.0, "highest_NQR_line_MHz": 18.0}, "Y": {"Vzz_1e21_V_per_m2": 6.52, "asymmetry": 0.16}, "Ni1": {"Vzz_1e21_V_per_m2": 1.51, "asymmetry": 0.72, "isotope": "61Ni", "quadrupole_coupling_size_MHz": 5.91, "highest_NQR_line_MHz": 3.2}, "Ni2": {"Vzz_1e21_V_per_m2": 2.2, "asymmetry": 0.75, "isotope": "61Ni", "quadrupole_coupling_size_MHz": 8.6, "highest_NQR_line_MHz": 4.69}, "Ni3": {"Vzz_1e21_V_per_m2": 0.67, "asymmetry": 0.45, "isotope": "61Ni", "quadrupole_coupling_size_MHz": 2.64, "highest_NQR_line_MHz": 1.36}, "Ni4": {"Vzz_1e21_V_per_m2": -0.79, "asymmetry": 0.28, "isotope": "61Ni", "quadrupole_coupling_size_MHz": 3.1, "highest_NQR_line_MHz": 1.57}, "Ni5": {"Vzz_1e21_V_per_m2": 1.92, "asymmetry": 0.5, "isotope": "61Ni", "quadrupole_coupling_size_MHz": 7.53, "highest_NQR_line_MHz": 3.92}}}, "ground_state": {"method": "r²SCAN", "program": "our DFT code", "energy_above_hull_meV_per_atom": 69, "magnetic_order": "ferromagnetic"}, "notes_on_the_results": {"notes": ["The gradient at Ni1, Ni2, Ni3, Ni4 and Ni5 is less sure than the known error says. In our repeats of gradients over 0.3 × 10²¹ V/m² that passed our other checks, our DFT code's and VASP's sizes differed by over a quarter at 17 of 48 sites of Ni and 12 of 44 of Ir, against 4% of all others.", "At Y, Ni1, Ni2, Ni3, Ni4 and Ni5, a coarser mesh of k-points may change the gradient by up to a quarter, or by 0.04 × 10²¹ V/m² where it is small."]}, "run_times": {"this_property": ["Our DFT code, r²SCAN single point with electric field gradients, 2 runs (12 atoms, spin-polarised): 72 s (504 k-points) and 95 s (1,080 k-points) on 16 vCPUs."]}}